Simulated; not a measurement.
{"formula": "CdZnTe2", "space_group": "Cm", "property": "point defect", "of": {"defect": "F on Te's site", "site": ["Te", "2a", 0.6753, 0, 0.5347]}, "method": {"name": "r²SCAN+rVV10 supercell at one k-point, searched from several starting structures in PBEsol, corrected for its size, and set against HSE06's band edges", "program": "VASP 6.6.1, with our DFT code for the band edges and the permittivity, and pydefect 0.10.1 for the correction", "known_error": "Twenty donors' levels were 0.15 eV from measured ones on average, but the seven deeper than 0.1 eV were 0.4 off and the worst 1.4; formation energies were 0.5 eV off for Schottky and Frenkel pairs, nearly all in halides, and a like calculation of neutral oxygen vacancies was 0.8 eV off."}, "notes": ["F₂ is taken as no richer than at 1000 K and 1 bar, and all else is at 0 K.", "Only the nearest neighbours are listed, so longer bonds may be left out.", "The remaining notes are on the crystal's structure and ground state.", "The gap in r²SCAN+rVV10 is typically 20 to 30% too narrow, by our tests.", "With spin–orbit coupling a gap in r²SCAN+rVV10 is usually too narrow, so it needn't be nearer the real one than the gap without."], "caution": "Some of these results are doubtful; see the notes after them.", "structure": {"cell": {"a": 14.74, "b": 4.433, "c": 7.747, "beta": 99.74}, "sites": [["Cd", "2a", 0, 0, 0], ["Cd", "2a", 0.2449, 0, 0.7371], ["Zn", "2a", 0.4938, 0, 0.4858], ["Zn", "2a", 0.7488, 0, 0.2468], ["Te", "2a", 0.1938, 0, 0.0712], ["Te", "2a", 0.4383, 0, 0.7911], ["Te", "2a", 0.6753, 0, 0.5347], ["Te", "2a", 0.9306, 0, 0.3174]], "relaxed_in": "r²SCAN+rVV10", "starting_structure": "a calculated one from the Alexandria database"}, "values": {"host_band_gap_eV": 1.83, "stable_charges": [1, -1], "transition_levels": [{"charges": "+1/-1", "above_valence_band_eV": 0.94, "below_conduction_band_eV": 0.9}], "formation_energy_with_fermi_level_at_valence_band_top_eV": {"+1": 0.65, "0": 1.98, "-1": 2.52}, "formation_energy_with_fermi_level_in_mid_gap_eV": 1.56, "growth_for_these_energies": {"favours_the_defect": "most", "chemical_potentials_from_elements_at_0_K_eV": {"F": -3.91, "Te": -1.03}, "in_equilibrium_with": ["the phases into which the crystal would decompose, in its place", "elemental Cd", "solid ZnF₂ from the Materials Project"]}, "capture_of_a_carrier": {"charge_before": 0, "captures": "electron", "zero_phonon_line_eV": 1.28, "relaxation_energy_eV": 0.98, "mean_phonon_energy_meV": 10, "huang_rhys_factor": 97.0, "classical_barrier_to_nonradiative_capture_eV": 0.02, "emission_peak_if_radiative_eV": null, "emission_width_at_300_K_eV": null}}, "ground_state": {"method": "r²SCAN+rVV10", "program": "our DFT code", "energy_above_hull_meV_per_atom": 8, "magnetic_order": "none"}, "notes_on_the_results": {"notes": ["Charges from +1 to −1 were calculated, in a supercell of 48 atoms whose images lie 11.8 Å apart. There, at one mean-value k-point, away from Γ, VASP relaxed eleven defect structures with PBEsol, and then, with r²SCAN+rVV10, the best at each charge that the defect held. A relaxation stops, often at its first step in the second functional, once it is predicted to gain under 4 meV more in the first or 8 meV in the second, and that gain is counted. One that runs out of steps may have up to 50 meV left. The size correction (after Kumagai and Oba) uses a static permittivity of 10.5 to 10.6 by axis. Of three sites it is on the one that is lowest at a charge of +1, by 0.01 and 0.13 eV in PBEsol. Its other charges were started only there, and on another site its levels may differ. Of the four sites that Te has, only three were calculated.", "Aligned by the mean electrostatic potential, HSE06's valence-band top lies 0.24 eV below r²SCAN+rVV10's, and its conduction-band bottom 0.20 eV above r²SCAN+rVV10's, whose gap is 1.40 eV with the supercell's settings. These values leave out spin–orbit coupling, which narrows the ground state's gap by 0.25 eV. Unless it is said below, a deep level stays put while those edges move, so its depth changes by that edge's shift.", "The level (+1/−1) takes more than one electron at once (negative U), and there the charge 0 lies 0.39 eV higher.", "At a charge of +1, it has 1 Zn at 1.95 Å and 1 Cd at 2.31 Å, where Te had 2 Zn at 2.64 Å and 2 Cd at 2.81 Å (of which 1 Cd is now 3.65 Å away and 1 Zn is now 3.91 Å away), and lies 0.8 Å off the site. At a charge of −1, it has 2 Zn at 2.03 Å, where Te had 2 Zn at 2.64 Å and 2 Cd at 2.81 Å (of which 2 Cd are now 3.08 Å away), and lies 1.2 Å off the site, and 2 Cd atoms have moved 0.8 to 0.9 Å towards the defect's site.", "These energies put the crystal 8 meV per atom above its competing phases of other formulas, which is within the functional's error, so it is taken as level with them, which narrows the chemical potentials' range or fixes them.", "At a charge of 0 the defect can capture an electron from the conduction-band bottom, which frees 1.28 eV. The atoms then move, by 10.7 amu^½ Å in mass-weighted distance, and give 0.98 eV to phonons, so the emission peaks at 0.30 eV. Of that relaxation, 0.05 eV is the correction for the cell's size, mostly for the ions' polarisation beyond it. The motion and its forces are only those within the cell. By the forces that set off that motion, the phonons' mean energy is 10 meV, and so the Huang–Rhys factor is 97. That makes the band 0.23 eV wide at half its height in the cold, and 0.53 eV at 300 K. The two states' parabolas cross 0.02 eV up, which is the classical barrier to capture without light. Any error in HSE06's gap passes into these energies. This capture is at the level (0/−1), 0.55 eV above the valence-band top and 1.28 eV below the conduction-band bottom. That isn't among the levels above, since the state at a charge of 0 misses being stable by 0.39 eV where it comes nearest. In that state, with one unpaired electron and 39% of the atoms' spin on two Cd, it has 1 Zn at 1.97 Å and 2 Cd at 2.39 to 2.45 Å, where Te had 2 Zn at 2.64 Å and 2 Cd at 2.81 Å (of which 1 Zn is now 3.64 Å away), and lies 0.8 Å off the site. Stiff modes rule the phonons' mean energy, so the Huang–Rhys factor is a lower bound. By these energies so much of what the capture frees goes to phonons that it would hardly give light, so its peak and width are only for information. In our tests in GaN, this method's emission peaks were 0.15 to 0.9 eV too low.", "Another form of this crystal is 4 meV per atom lower, so this one may be unstable to a distortion that this supercell can't hold."]}, "run_times": {"this_property": ["Our DFT code, r²SCAN single point, 2 runs (8 atoms): 8 s (36 k-points) and 20 s (160 k-points) on 4 vCPUs (AMD EPYC).", "Our DFT code, r²SCAN single point with band energies, 3 runs (8 atoms): from 9 s (36 k-points, bands at 11 k-points) to 29 s (36 k-points, bands at 100 k-points) on 4 vCPUs (AMD EPYC), summing to 56 s.", "Our DFT code, HSE06 single point (8 atoms, 72 k-points): 2.2 min on 16 vCPUs (AMD EPYC).", "Our DFT code, r²SCAN DFPT Γ-point phonons, permittivity and Born charges with their ground state (8 atoms, 96 k-points, 432-point k-mesh for the density and further k-points of its own for the field's response): 3.7 min on 16 vCPUs (AMD EPYC).", "pydefect, finite-size charge corrections, 12 runs: 2 to 3 s each on 4 vCPUs (AMD EPYC), summing to 31 s.", "Its runs, timed or not, include those on the perfect crystal, and any on an element, but not those behind its hull of competing phases."]}}